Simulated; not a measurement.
{"title": "HF replacing OH on (*O)₃Ti(OH), on α-cristobalite SiO₂(101) with 4.9 single silanols per nm²", "sort": "exchange of an end group", "process": "chemical etching, by neutral molecules or atoms in a vacuum, with no ions, light or solvent", "equation": "(*O)₃Ti(OH) + HF(g) → (*O)₃TiF + H₂O(g)", "notation": "A star marks an atom that is bound to the rest of the solid, a dot a dangling bond, and (g) one molecule or atom in the gas.", "surface": "α-cristobalite SiO₂(101) with 4.9 single silanols per nm². Ti took the place of the reacting Si atom.", "molecules": ["HF, hydrogen fluoride"], "series": [{"series": "A molecule breaks one of a surface atom's bonds (the proton's relay: none; the surface: α-cristobalite SiO₂(101) with 4.9 single silanols per nm²; the site: 1; the bond: to OH; the atom's end groups: (OH); the atom's bonds to the solid: 3; the reacting element: Ti)", "what_changes": "the etchant", "here": "HF"}, {"series": "A molecule breaks one of a surface atom's bonds (the etchant: HF; the surface: α-cristobalite SiO₂(101) with 4.9 single silanols per nm²; the site: 1; the bond: to OH; the atom's end groups: (OH); the atom's bonds to the solid: 3; the reacting element: Ti)", "what_changes": "the proton's relay", "here": "none"}, {"series": "A molecule breaks one of a surface atom's bonds (the etchant: HF; the proton's relay: none; the surface: α-cristobalite SiO₂(101) with 4.9 single silanols per nm²; the site: 1; the bond: to OH; the atom's end groups: (OH); the atom's bonds to the solid: 3)", "what_changes": "the reacting element", "here": "Ti"}], "method": {"slab": "The slab was cut from the bulk crystal, with two sheets of tetrahedra. Its lowest layers are held at the bulk's places, and their cut bonds are capped with H. Its top was annealed with the learned potential PET-MAD-S 1.6, and r²SCAN+rVV10 then chose among several forms. For this record DFT relaxed all but the 40 held atoms of the slab's 112 (TiSi₃₁H₁₆O₆₄), in a periodic cell of 12.86 by 12.86 Å at 99° (1.63 nm²) that is 25 Å high. The cell's sides and the held atoms' places were set beforehand, with our DFT code, another plane-wave PAW code.", "dft": "Plane-wave PAW DFT in VASP 6.6.1, with a cutoff of 500 eV, the Γ point alone, Gaussian smearing of 0.01 eV and a dipole correction. Each gas is one molecule in a box, at the same cutoff. The PAW datasets are VASP's F_GW_new, H_GW, O_GW_new, Si and Ti_sv_GW, whose projectors are applied in real space on slabs. Structures were converged on r²SCAN+rVV10's own forces, to 0.03 eV/Å unless a doubt says otherwise, by our optimiser, in which a learned potential only chooses the next point. A few later relaxations took BFGS steps instead. Each energy is then a single point from a fresh start, with its total moment held at a whole number. Where a closed shell on a slab had orbitals that polarise easily, or a narrow gap, a start with opposed moments was tried too, and a triplet if that won, if the gap was narrow or, in r²SCAN+rVV10, if one atom had filled and empty levels close together. A molecule with a small gap was tried at other total moments. Other methods began from r²SCAN+rVV10's moments, and on a slab kept an open shell's total. The lowest state is given, and that search can miss a lower one. The values in HSE06-D3(BJ), rev-vdW-DF2 and RPBE are such single points on r²SCAN+rVV10's structures, and not those methods' own minima or saddles. RPBE has no dispersion term, so can put a state that dispersion binds, as it does a large adsorbed molecule, far too high. Short launches in RPBE start each run, seed its spins, and print the charges of r²SCAN+rVV10's orbitals, which they then hold still. Their energies and forces, of which VASP can warn, aren't used. HSE06's exact exchange is on VASP's coarser grid (PRECFOCK = Fast), which by an estimate puts about 1% of such cases off by 0.02 to 0.05 eV, or over 10% of a small value.", "search": "Paths were searched with the potential PET-MAD (PET-MAD-S 1.6, learned from r²SCAN without spin), with D3(BJ) added. From 1 choice of reacting atoms it relaxed 155 poses with the bonds half made, tried to climb from 5 of them to saddles, and drove the bonds from 16 other starts, and found 17 paths, repeats included. 5 of the lowest paths were then tried in DFT. The record gives one that runs downhill from the gas if there is one, and otherwise the lowest, preferring those without side reactions. Each saddle has a negative curvature in DFT, and was followed down on both sides. A lower path, or another reaction altogether, may exist. Any barrier between the gas and the path's start wasn't searched for in DFT. Beside those counts, a second search from 22 new starts, with another learned potential, offered DFT two further paths. The path that is given came from it. The lowest product was also sought by a second search, from new starts. Adsorbed forms were then sought again, by 113 relaxations on PET-MAD, this time also keeping those in which a proton passes to a base. DFT relaxed none of the new forms. DFT also relaxed an adsorbed form that was built from a like step's. That gave the adsorbed complex.", "clusters": "A value “on a cluster” is the slab's in HSE06-D3(BJ), plus the named method's less HSE06-D3(BJ)'s on H5FO4Ti, which is cut from each structure around the reacting atoms, with H on its 3 cut bonds. A gas is its own cluster. Those runs are PySCF's, all-electron and scalar-relativistic (X2C), with density fitting and no counterpoise correction. The functionals are in x2c-TZVPPall with added diffuse functions, and the VV10 and rVV10 terms are evaluated on densities that were converged without them. CCSD(T) is on restricted Hartree–Fock orbitals in x2c-TZVPPall, with a frozen core, and without the empty natural orbitals that MP2 and HSE06 hardly fill. MP2 adds those orbitals and the step to x2c-QZVPPall with diffuse functions, without extrapolating. Whatever the cluster leaves out, such as most of a molecule's binding by dispersion, stays the hybrid's. As a test of the cut, the change from r²SCAN+rVV10 to HSE06-D3(BJ) in the reaction energy differs by 0.04 eV between cluster and slab, or 9% of that value. In six steps of deposition, ωB97M-V's values on a cluster lay a mean 0.07 eV (6%) from its values on the whole slab in our DFT code, mostly binding more, and 0.19 eV (25%) for one adsorption.", "zero_point_terms": "They are harmonic, from the vibrations of 8 atoms at and around the reacting bonds, with all the others held. DFT's are from central differences of 0.03 Å, which soften the turning of an X–H, so that a free H₂'s or HF's reads up to about 200i cm⁻¹. "}, "known_errors": ["Where 17 saddles from the same search were set against experiments, mostly for small molecules on silicon and metals, r²SCAN+rVV10's energy from the gas was off by 0.38 eV on average (70% of their mean size), and too low in 16. Against seven measured activation energies of eliminations from silanes, halodisilanes and germanes in the gas, r²SCAN+rVV10 with zero-point terms was off by 0.18 eV on average (8%), and missed our mark on the changes between like reactions (0.28 eV off, or about 100% of their mean size). On those molecules ωB97M-V (7%) and CCSD(T) (5%) met our marks. The highest step of one atom's removal didn't predict the measured activation energies of eight whole etches of Si and SiO₂, and missed our mark. Three of those, all by halogens or their atoms, had a stage for which no path to a stable product was found, and the other five were off by 0.8 eV on average (about 80%). These checks, and any counts of repeated searches, are from calculations in our DFT code, another code. The quickest 26 of 28 steps that were searched afresh in both codes had the same sort of outcome, though in one a search found only a part of the path. Their r²SCAN+rVV10 barriers and other energies differed by a mean 0.018 eV (under 2%), and by at most 0.05 eV but for two reaction energies (0.13 and 0.28 eV), whose searches probably found different products. The other 2 weren't compared.", "In a random 44 steps with a whole barrier, a harder search from another seed moved that by a mean 0.04 eV (3%), and lowered no highest saddle by over 0.05 eV, but in two it found only a barrier 0.3 or 0.5 eV (5 or 48%) higher. Of eight with a partial or stray path, it lowered one by 1.05 eV (75% of those barriers' mean). Of 11 with no barrier, it gave a saddle in one. ", "Energies are electronic ones, extrapolated to no smearing, with no zero-point, thermal or entropy terms and no spin–orbit coupling. They hold for this slab and coverage, and the slab's size wasn't varied for this case.", "A lower adsorbed form may still lie nearby. "], "doubts": ["Some of these results are doubtful; see the notes after them."], "reacting_bonds": {"mechanism_searched": "The reacting Ti atom gains F, and the O atom from which it parts gains H.", "site_and_mechanism": "directly", "bonds_to_form": ["Ti81–F113", "O105–H114"], "bonds_to_break": ["F113–H114", "Ti81–O105"]}, "outcome": "One saddle was found on the path. The step's largest rise is from the path's end to the products apart.", "values": [{"quantity": "barrier, for a later part of the step", "definition": "The energy of the saddle less that of the path's start.", "eV": {"r²SCAN+rVV10": 0.14, "CCSD(T) on a cluster": 0.13, "HSE06-D3(BJ)": 0.08, "rev-vdW-DF2": 0.11, "RPBE": 0.01, "ωB97M-V on a cluster": 0.11}, "agreement": "The slab's 3 methods with dispersion span 0.06 eV, or 43% of r²SCAN+rVV10's value.", "zero_point_term_to_add_eV": {"r²SCAN+rVV10": -0.03}}, {"quantity": "saddle's energy from the gas, for a later part of the step", "definition": "The energy of the saddle less that of the reactants apart. It's negative where the saddle lies below the gas's level.", "eV": {"r²SCAN+rVV10": -0.97, "CCSD(T) on a cluster": -0.86, "HSE06-D3(BJ)": -0.88, "rev-vdW-DF2": -0.86, "RPBE": -0.62, "ωB97M-V on a cluster": -0.91}, "agreement": "The slab's 3 methods with dispersion agree on the sign, and span 0.11 eV, or 11% of r²SCAN+rVV10's value. RPBE, without dispersion, has the same sign as r²SCAN+rVV10.", "zero_point_term_to_add_eV": {"r²SCAN+rVV10": 0.12}}, {"quantity": "reverse barrier, for a part of the step", "definition": "The energy of the saddle less that of the path's end.", "eV": {"r²SCAN+rVV10": 0.16, "CCSD(T) on a cluster": 0.19, "HSE06-D3(BJ)": 0.2, "rev-vdW-DF2": 0.2, "RPBE": 0.33, "ωB97M-V on a cluster": 0.18}, "agreement": "The slab's 3 methods with dispersion span 0.04 eV, or 25% of r²SCAN+rVV10's value.", "zero_point_term_to_add_eV": {"r²SCAN+rVV10": 0.0}}, {"quantity": "largest rise", "definition": "Each method's own largest rise from one state to a later one, between the reactants and the products, among the states that it calculated. In r²SCAN+rVV10 it's from the path's end to the products apart.", "eV": {"r²SCAN+rVV10": 0.73, "CCSD(T) on a cluster": 0.69, "HSE06-D3(BJ)": 0.68, "rev-vdW-DF2": 0.67, "RPBE": 0.36, "ωB97M-V on a cluster": 0.68}, "agreement": "The slab's 3 methods with dispersion span 0.06 eV, or 8% of r²SCAN+rVV10's value.", "zero_point_term_to_add_eV": {"r²SCAN+rVV10": -0.1}}, {"quantity": "adsorption energy", "definition": "The energy of the adsorbed complex less that of the reactants apart. It's negative where the gas binds, before it reacts. Only places near the reacting sites were searched.", "eV": {"r²SCAN+rVV10": -0.71, "CCSD(T) on a cluster": null, "HSE06-D3(BJ)": -0.68, "rev-vdW-DF2": -0.65, "RPBE": -0.43, "ωB97M-V on a cluster": null}, "agreement": "The slab's 3 methods with dispersion agree on the sign, and span 0.06 eV, or 8% of r²SCAN+rVV10's value. RPBE, without dispersion, has the same sign as r²SCAN+rVV10.", "zero_point_term_to_add_eV": {"r²SCAN+rVV10": 0.08}}, {"quantity": "reaction energy", "definition": "The energy of the products apart less that of the reactants apart. It's negative where the step releases energy. The surface after was relaxed from this path's end, and may not be in its lowest form.", "eV": {"r²SCAN+rVV10": -0.4, "CCSD(T) on a cluster": -0.36, "HSE06-D3(BJ)": -0.4, "rev-vdW-DF2": -0.39, "RPBE": -0.58, "ωB97M-V on a cluster": -0.41}, "agreement": "The slab's 3 methods with dispersion agree on the sign, and span 0.01 eV, or 3% of r²SCAN+rVV10's value. RPBE, without dispersion, has the same sign as r²SCAN+rVV10.", "zero_point_term_to_add_eV": {"r²SCAN+rVV10": 0.02}}, {"quantity": "reaction energy before anything leaves", "definition": "The energy of the path's end less that of the reactants apart.", "eV": {"r²SCAN+rVV10": -1.13, "CCSD(T) on a cluster": -1.05, "HSE06-D3(BJ)": -1.08, "rev-vdW-DF2": -1.06, "RPBE": -0.94, "ωB97M-V on a cluster": -1.09}, "agreement": "The slab's 3 methods with dispersion agree on the sign, and span 0.07 eV, or 6% of r²SCAN+rVV10's value. RPBE, without dispersion, has the same sign as r²SCAN+rVV10.", "zero_point_term_to_add_eV": {"r²SCAN+rVV10": 0.12}}, {"quantity": "desorption energy of what leaves", "definition": "The energy of the products apart less that of the path's end. It includes the surface's relaxation afterwards, and no barrier to it was searched for.", "eV": {"r²SCAN+rVV10": 0.73, "CCSD(T) on a cluster": 0.69, "HSE06-D3(BJ)": 0.68, "rev-vdW-DF2": 0.67, "RPBE": 0.36, "ωB97M-V on a cluster": 0.68}, "agreement": "The slab's 3 methods with dispersion agree on the sign, and span 0.06 eV, or 8% of r²SCAN+rVV10's value. RPBE, without dispersion, has the same sign as r²SCAN+rVV10.", "zero_point_term_to_add_eV": {"r²SCAN+rVV10": -0.1}}], "notes": ["A separate search over sites and conformers found no product of this equation alone that lies more than 0.05 eV below this path's.", "No rate is given, since the barrier or the vibrations that were calculated don't support one.", "CCSD(T) on a cluster gave no energy for the adsorbed complex. That calculation wasn't run.", "ωB97M-V on a cluster gave no energy for the adsorbed complex. That calculation wasn't run."], "states": {"about": "All of these are r²SCAN+rVV10's, unless a key names another method. An atom's number is its place in the cell, and a bonded neighbour is any atom within about 1.3 times the sum of the covalent radii, which at a saddle can be a mere contact. Energies count from the surface before the step, with any arriving gas far away. An imaginary wavenumber is from DFT's curvature along a direction that the optimiser's model gave, so its size is roughly a lower limit. Stiff vibrations are the harmonic ones above 1300 cm⁻¹, of the atoms around the reacting bonds alone. A slab's gap and edges are those of the whole thin slab at its k-points, surface states and underside included, so they aren't the material's own. Where a molecule has no bound empty level, its LUMO is a state of its box. The dipole is the whole cell's, and is positive where its positive end is on top. Bader's charges are from VASP's smooth valence density, in basins that critic2 found, and in tests lay up to 0.23 e from those of our DFT code (about 6% of Si's, and 10% of H's). ", "in_order": [{"state": "the surface before the step", "is": "a minimum", "lengths_Å": {"Ti81–O105": 1.82}, "stiff_vibrations_per_cm": [3653], "bonded_neighbours_Å": {"Ti81": "O57 1.79, O78 1.81, O105 1.82, O85 1.82", "O105": "H109 0.97, Ti81 1.82"}, "bader_charges_e": {"Ti81": 2.29, "O105": -1.24}, "gap_eV": {"r²SCAN+rVV10": 4.99, "HSE06-D3(BJ)": 6.4}, "band_edges_from_the_vacuum_eV": {"r²SCAN+rVV10": {"highest_filled": -8.31, "lowest_empty": -3.31}, "HSE06-D3(BJ)": {"highest_filled": -9.17, "lowest_empty": -2.77}}, "dipole_e_Å": -0.1}, {"state": "the arriving gas", "is": "a molecule of HF", "lengths_Å": {"F113–H114": 0.92}, "stiff_vibrations_per_cm": [4055], "bonded_neighbours_Å": {"F113": "H114 0.92", "H114": "F113 0.92"}, "bader_charges_e": {"F113": -0.77, "H114": 0.77}, "homo_lumo_gap_eV": {"r²SCAN+rVV10": 9.72, "HSE06-D3(BJ)": 10.73}}, {"state": "the adsorbed complex", "is": "a minimum off the path, the lowest that was found with the gas whole, which may lie at another site", "energy_eV": -0.71, "lengths_Å": {"F113–H114": 0.97, "H114–O97": 1.53, "F113–H109": 1.77}, "stiff_vibrations_per_cm": [2981, 3591], "bonded_neighbours_Å": {"O97": "H101 0.97, Si73 1.65", "H109": "O105 0.97", "F113": "H114 0.97", "H114": "F113 0.97"}, "bader_charges_e": {"O97": -1.48, "H109": 0.72, "F113": -0.8, "H114": 0.76, "sum over the atoms from the gas": -0.04}, "gap_eV": {"r²SCAN+rVV10": 5.18, "HSE06-D3(BJ)": 6.6}, "dipole_e_Å": -0.13}, {"state": "the path's start", "is": "a minimum", "energy_eV": -1.1, "lengths_Å": {"Ti81–F113": 1.83, "O105–H114": 0.97, "F113–H114": 2.06, "Ti81–O105": 2.2}, "stiff_vibrations_per_cm": [1630, 3156, 3748], "bonded_neighbours_Å": {"Ti81": "O78 1.80, O85 1.80, O57 1.87, O105 2.20, F113 1.83", "O105": "H114 0.97, H109 1.00, Ti81 2.20", "F113": "Ti81 1.83", "H114": "O105 0.97"}, "bader_charges_e": {"Ti81": 2.36, "O105": -1.34, "F113": -0.68, "H114": 0.68, "sum over the atoms from the gas": 0.01}, "gap_eV": {"r²SCAN+rVV10": 4.98, "HSE06-D3(BJ)": 6.35}, "dipole_e_Å": 0.08}, {"state": "the saddle", "is": "a saddle", "energy_eV": -0.97, "lengths_Å": {"Ti81–F113": 1.79, "O105–H114": 0.96, "F113–H114": 1.9, "Ti81–O105": 3.03}, "angles_deg": {"H114–F113–Ti81": 105, "O105–Ti81–F113": 57, "F113–H114–O105": 123, "Ti81–O105–H114": 74}, "stiff_vibrations_per_cm": [1653, 3564, 3763], "bonded_neighbours_Å": {"Ti81": "O85 1.78, O78 1.80, O57 1.81, F113 1.79", "O105": "H114 0.96, H109 0.97", "F113": "Ti81 1.79", "H114": "O105 0.96"}, "bader_charges_e": {"Ti81": 2.34, "O105": -1.31, "F113": -0.66, "H114": 0.65}, "gap_eV": {"r²SCAN+rVV10": 4.69, "HSE06-D3(BJ)": 6.11}, "dipole_e_Å": -0.1}, {"state": "the path's end", "is": "a minimum", "energy_eV": -1.13, "lengths_Å": {"Ti81–F113": 1.78, "O105–H114": 0.97, "F113–H114": 1.96, "Ti81–O105": 4.03}, "stiff_vibrations_per_cm": [1667, 3658, 3758], "bonded_neighbours_Å": {"Ti81": "F113 1.78, O85 1.79, O78 1.79, O57 1.79", "O105": "H114 0.97, H109 0.97", "F113": "Ti81 1.78", "H114": "O105 0.97"}, "bader_charges_e": {"Ti81": 2.33, "O105": -1.28, "F113": -0.66, "H114": 0.67}, "gap_eV": {"r²SCAN+rVV10": 4.58, "HSE06-D3(BJ)": 6.07}, "dipole_e_Å": -0.23}, {"state": "the surface after the step", "is": "a minimum", "lengths_Å": {"Ti81–F113": 1.76}, "bonded_neighbours_Å": {"Ti81": "F113 1.76, O85 1.80, O57 1.80, O78 1.80", "F113": "Ti81 1.76"}, "bader_charges_e": {"Ti81": 2.33, "F113": -0.63}, "gap_eV": {"r²SCAN+rVV10": 4.96, "HSE06-D3(BJ)": 6.38}, "band_edges_from_the_vacuum_eV": {"r²SCAN+rVV10": {"highest_filled": -8.25, "lowest_empty": -3.29}, "HSE06-D3(BJ)": {"highest_filled": -9.15, "lowest_empty": -2.77}}, "dipole_e_Å": -0.07}, {"state": "the leaving gas", "is": "a molecule of H₂O", "lengths_Å": {"O105–H114": 0.96}, "stiff_vibrations_per_cm": [1631, 3777, 3880], "bonded_neighbours_Å": {"O105": "H109 0.96, H114 0.96", "H114": "O105 0.96"}, "bader_charges_e": {"O105": -1.24, "H114": 0.61}, "homo_lumo_gap_eV": {"r²SCAN+rVV10": 7.2, "HSE06-D3(BJ)": 7.95}}]}, "structures": {"about": "Positions in Å of the reacting groups and the atoms that hold them, with the vacuum along +z. The minima and saddles are r²SCAN+rVV10's. The slab is periodic in its plane, so two bonded atoms may be printed a cell apart.", "the path's start": "O57 5.21 11.05 11.80; O78 3.50 13.15 12.50; Ti81 4.95 12.31 13.15; O85 6.38 13.35 12.85; O105 4.25 10.52 14.24; H109 4.55 9.59 14.06; F113 4.85 12.74 14.92; H114 4.45 10.74 15.16", "the saddle": "O57 5.23 10.99 11.84; O78 3.50 13.11 12.52; Ti81 5.03 12.31 13.06; O85 6.36 13.46 12.82; O105 3.50 10.21 14.62; H109 3.90 9.35 14.40; F113 5.21 12.11 14.83; H114 4.10 10.62 15.26", "the path's end": "O57 5.20 11.01 11.73; O78 3.52 13.17 12.46; Ti81 5.02 12.31 12.95; O85 6.40 13.44 12.87; O105 2.99 9.78 15.34; H109 3.47 9.11 14.82; F113 4.89 11.69 14.62; H114 3.68 10.43 15.52"}, "notes_on_the_results": {"doubts": ["At the path's start F113–H114 parted already. No saddle was located for that, and one may lie higher."]}, "run_times": ["search for the step's paths with the learned potential PET-MAD and D3(BJ) (114 atoms): 2,379 s on 16 vCPUs (AMD EPYC).", "starts for a second search with the learned potential PET-MAD and D3(BJ) (114 atoms): 375 s on 8 vCPUs (AMD EPYC).", "searches for saddles and their ends with a learned potential, and not DFT (114 atoms): 62 s on one shared H100.", "single points on a second search's paths with the learned potential PET-MAD and D3(BJ) (114 atoms): 165 s on 4 vCPUs (AMD EPYC).", "search for the lowest product with the learned potential PET-MAD and D3(BJ) (114 atoms): 379 s on 16 vCPUs (AMD EPYC).", "first guesses at the step's saddles with the learned potential PET-MAD and D3(BJ) (114 atoms): 486 s on 16 vCPUs (AMD EPYC).", "relaxations with a learned potential, and not DFT (111 atoms): 23 s on one shared H100.", "checks of the proposed structures with the learned potential PET-MAD and D3(BJ) (114 atoms): 64 s on 8 vCPUs (AMD EPYC).", "search for adsorbed complexes with the learned potential PET-MAD and D3(BJ) (114 atoms): 504 s on 16 vCPUs (Intel Xeon).", "single points of a molecule or a capped cluster in HSE06-D3(BJ), ωB97M-V, r²SCAN+rVV10, in a triple-zeta basis, in PySCF, 7 runs (2 to 11 atoms): 10 to 75 s each on 8 vCPUs (AMD EPYC, Intel Xeon).", "CCSD(T) of a molecule or a capped cluster in a triple-zeta basis, with MP2 in a quadruple-zeta one, in PySCF, 7 runs (2 to 11 atoms): 9 to 307 s each on 8 vCPUs (AMD EPYC, Intel Xeon)."]}